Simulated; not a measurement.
{"formula": "Ba2BiCu3O6", "space_group": "P4/mmm", "property": "magnetic ground state among collinear orders", "method": {"name": "r²SCAN", "program": "dft", "known_error": "On oxides and halides that come out as metals without a U in our tests, it told rightly whether a magnet has a net moment or is an antiferromagnet in 25 of 44, and gave moments to 32 of 38 that have no magnetic order. Its competing phases and elements may have used one too. Put on one zero, their energies agreed within 0.13 meV per atom in nine of ten, but about one magnetic run in fifty ended in another state."}, "notes": ["The moments are spins alone, and a site's is that within a sphere whose radius is about 0.4 of its atom's shortest bond.", "A label such as Cu2 counts that element's sites, in the structure's order.", "The values with spin–orbit coupling rest on a further run, with no atom moved and the spins started along c. All the others leave it out.", "r²SCAN binds monovalent Cu in oxides too weakly against divalent Cu and the metal, by about 0.1 eV for each Cu atom in our test against measurement. So it makes Cu₂O unstable against CuO and Cu, though the real one is stable.", "Without a U, r²SCAN can turn an insulating oxide or halide with moments into a metal.", "r²SCAN can give a metal moments that are too large, or that the real one lacks, and can choose the wrong order."], "caution": "Some of these results are doubtful; see the notes after them.", "structure": {"cell": {"a": 3.885, "c": 12.002}, "sites": [["Ba", "2g", 0, 0, 0.3089], ["Bi", "1a", 0, 0, 0], ["Cu", "1d", 0.5, 0.5, 0.5], ["Cu", "2h", 0.5, 0.5, 0.1445], ["O", "2h", 0.5, 0.5, 0.3505], ["O", "4i", 0, 0.5, 0.1301]], "relaxed_in": "r²SCAN", "starting_structure": "a calculated one from the Alexandria database"}, "values": {"magnetic_order": "antiferromagnetic", "kind_of_order_is_decided_in_this_method": true, "net_moment_μB_per_formula_unit": 0.0, "site_moments_μB": {"Cu2": [0.5, -0.5]}, "with_spin_orbit": {"sizes_of_spin_moments_μB": {"Cu": {"from": 0.0, "to": 0.5}}}, "without_it_on_the_same_k_points": {"sizes_of_spin_moments_μB": {"Cu": {"from": 0.0, "to": 0.5}}}, "list_of_orders": [{"order": "the ground state's order (spins opposed in all of the Cu2–Cu2 pairs at 3.47 Å, all at 3.88 Å and all at 8.58 Å)", "energy_meV_per_magnetic_atom": -62}, {"order": "spins opposed in all of the Cu2–Cu2 pairs at 3.47 Å, all at 3.88 Å and none at 8.58 Å", "energy_meV_per_magnetic_atom": -62}, {"order": "spins opposed in none of the Cu2–Cu2 pairs at 3.47 Å, all at 3.88 Å and all at 8.58 Å", "energy_meV_per_magnetic_atom": -58}, {"order": "spins opposed in none of the Cu2–Cu2 pairs at 3.47 Å, all at 3.88 Å and none at 8.58 Å", "energy_meV_per_magnetic_atom": -58}, {"order": "no moments", "energy_meV_per_magnetic_atom": 0}]}, "ground_state": {"method": "r²SCAN", "program": "dft", "energy_above_hull_meV_per_atom": 36}, "notes_on_the_results": {"notes": ["By their coarse meshes of k-points, the list's energies can be several meV off.", "Spins are opposed in all of the Cu2–Cu2 pairs at 3.47 Å and in all at 3.88 Å. The spins form (112) layers 1.1 to 1.4 Å apart, two up and two down. The pairs that O bridges at over 140° are Cu–O–Cu at 3.88 Å (170°), all opposed.", "This is the lowest state found from 12 collinear starts. The list's distances and energies, per magnetic atom, are from rougher runs with fewer k-points, on the structure relaxed from parallel spins. With the two compared states relaxed and with the full k-points, this state lies 65 meV per magnetic atom below the state without moments. The atoms that count as magnetic here are 2/3 of the Cu."]}}